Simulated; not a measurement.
{"formula": "Ca3Sn4", "space_group": "Immm", "property": "Mössbauer parameters", "of": {"nucleus": "119Sn"}, "method": {"name": "r²SCAN", "program": "dft", "known_error": "In our tests its isomer shifts missed 27 measured ones by 0.12 mm/s on average, and its splittings were typically a quarter off, and too large for tin(II)."}, "notes": ["The parameters are for atoms at rest. Velocities are for the γ ray of 23.87 keV. The splitting has the sign of eQVzz, for the excited level's tabulated quadrupole moment Q of −132 mb (Stone, IAEA, INDC(NDS)-0833, 2021). A site's number counts its element's sites in the structure's order.", "The isomer shift is against CaSnO₃ or SnO₂, from the density at the nucleus by a straight line that is fitted to the measured shifts of 27 sites. How well it ranks similar crystals hasn't been tested.", "Spin–orbit coupling is left out, which can move the gradients at and beside Sn. In our tests it moved some heavy elements' by next to nothing, and Bi's in Bi₂Se₃ by over half."], "caution": "The crystal's structure or ground state is in some doubt; see the notes after the results.", "values": {"sites": {"Sn1": {"isomer_shift_mm_per_s": 2.09, "quadrupole_splitting_mm_per_s": 1.28, "Vzz_1e21_V_per_m2": -14.8, "asymmetry": 0.51, "Vzz_axis": "along b"}, "Sn2": {"isomer_shift_mm_per_s": 2.09, "quadrupole_splitting_mm_per_s": 1.63, "Vzz_1e21_V_per_m2": -18.6, "asymmetry": 0.59, "Vzz_axis": "along b"}}, "mean_isomer_shift_mm_per_s": 2.09}, "structure": {"cell": {"a": 4.375, "b": 4.767, "c": 20.573}, "sites": [["Ca", "2a", 0, 0, 0], ["Ca", "4j", 0.5, 0, 0.1819], ["Sn", "4i", 0, 0, 0.4296], ["Sn", "4j", 0.5, 0, 0.3384]], "relaxed_in": "r²SCAN", "starting_structure": "a guess, made by putting other elements into a known structure and scaling its cell"}, "ground_state": {"method": "r²SCAN", "program": "dft", "energy_above_hull_meV_per_atom": 98, "magnetic_order": "none"}, "notes_on_the_results": {"notes": ["By Löwdin's projections, Sn1's valence shell holds 1.42 s and 2.99 p electrons, of which the p orbital along the axis of Vzz holds 1.23 electrons, and the two across it 0.88 each on average; Sn2's valence shell holds 1.45 s and 3.10 p electrons, of which the p orbital along the axis of Vzz holds 1.26 electrons, and the two across it 0.92 each on average. These counts move charge from anions to cations, so they compare only between sites with like neighbours, and to about 0.03 electron. In our tests such counts followed large changes of a gradient, but not always those of about 10%. In a few test crystals an s electron was worth about +3.6 mm/s of shift, and a p electron −0.4.", "The remaining notes are on the crystal's structure and ground state.", "The crystal's relaxation moved far from the starting structure.", "Another structure of this formula, one built by analogy with a form of Ca₃Ge₄, in space group P6_3/m, lies 51 meV per atom below the crystal."]}, "run_times": {"this_property": ["r²SCAN single point with electric field gradients, 2 runs (7 atoms): 10 s (1,125 k-points) and 14 s (1,920 k-points) on 16 vCPUs (AMD EPYC).", "r²SCAN single point (7 atoms, 432 k-points): 15 s on 4 vCPUs (AMD EPYC).", "Together these used 7.4 vCPU-minutes."]}}